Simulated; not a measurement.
{"material": "amorphous Zn₃₀Sn₂₇Al₂₂Ga₂₁ oxide", "family": "amorphous oxide semiconductors", "design": {"base": "Zn", "second": "Ga", "second_percent": 21, "third": "Al", "third_percent": 22, "fourth": "Sn", "fourth_percent": 27}, "nominal_atomic_percent": {"Al": 8.85, "Ga": 8.45, "O": 59.76, "Sn": 10.87, "Zn": 12.07}, "method": "The learned potential PET-MAD-S 1.6 cooled 6 melts of about 102 atoms (starting temperature 3400 to 3600 K) at 74 to 79 K/ps, with its pressure corrected to DFT's, to 45% of their starting temperature, and then to 300 K in a few ps. r²SCAN+rVV10 then relaxed each glass's atoms and volume at 0 K. Springs kept the hot anions from pairing. So fast a quench leaves more disorder than a real glass has, and the composition may really crystallise or unmix. VASP then calculated the cells in r²SCAN+rVV10 at one k-point, without spin. A cell counts as relaxed if no force is over 0.15 eV/Å. A learned potential proposes how the ions follow a strain or a field, and directions in which it slides are pinned. That can leave one cell's modulus a fifth too high. The moduli are Voigt's averages, an upper bound. Neighbours are counted within 1.32 times the cation's usual distance to its three nearest anions, and their means are over the cations. The mean bond length averages each kind of bond's median. The formation energy is from the elements' crystals and molecules, whose runs had their own cutoff and k-meshes, with no correction. The electrons' responses are plain r²SCAN's. ε∞ is from our DFT code, by perturbation theory on a 3×3×3 mesh, with the cells as VASP had relaxed them. The ions' part of κ is VASP's, with Born charges from a finite field at one k-point. The spectrum is VASP's, of independent electrons on a 3×3×3 mesh, with the empty bands raised by HSE06's shift. Tauc's line is fitted where α is 30,000 to 200,000 per cm, and no gap is given where it ends well below the cells' lowest transitions. The index is at 633 nm, from our DFT code's ε∞, with that spectrum's dispersion.", "check_against_measurements": {"summary": "Against measurements on dense films and bulk glasses of oxides and oxynitrides, this method's mean error, and its root-mean-square error in a change, were: density 1% low and 5% (45 cases); Young's modulus 18% low and 21% (29 cases); index 1% high and 3% (34 cases); dielectric constant κ 3% low and 37% (76 cases); Tauc gap 13% low and 23% (31 cases, and 1 with no value). Over amorphous materials of all sorts, they were 1% high and 2% for 50 bond lengths, and 1% high and 13% for 53 coordination numbers. No formation energy or thermal conductivity was compared. Those cases had ε∞ from VASP's finite field at one k-point, so the index and κ with our DFT code's ε∞ haven't been compared with measurements.", "properties": {"density": {"bar": "met", "least_change_taken_as_resolved": "12%"}, "Young's modulus": {"bar": "missed, with an error in a change of 21% (23% among films), against a bar of 11% and 64% for predicting no change", "least_change_taken_as_resolved": "26%"}, "refractive index": {"bar": "missed, with an error in a change of 4.1% among films, against a bar of 3.5% and 19% for predicting no change", "least_change_taken_as_resolved": "7%"}, "dielectric constant κ": {"bar": "missed, with an error in a change of 37% (45% among films), against a bar of 15% and 90% for predicting no change", "least_change_taken_as_resolved": "57%"}, "mean bond length": {"bar": "missed, with an error in a change of 2.7% among films, against a bar of 2% and 22% for predicting no change", "least_change_taken_as_resolved": "4%"}, "mean coordination number": {"bar": "missed, with an error in a change of 13% (15% among films), against a bar of 10% and 69% for predicting no change", "least_change_taken_as_resolved": "17%"}}}, "density_g_per_cm3": {"mean": 5.429, "standard_error": 0.036, "cells": 6}, "youngs_modulus_gpa": {"mean": 119.4, "standard_error": 4.184, "cells": 6}, "refractive_index": {"mean": 1.96, "standard_error": 0.003, "cells": 4}, "static_dielectric_constant": {"mean": 12.972, "standard_error": 0.469, "cells": 4}, "mean_coordination": {"mean": 4.914, "standard_error": 0.043, "cells": 6}, "mean_bond_length_angstrom": {"mean": 1.964, "standard_error": 0.006, "cells": 6}, "formation_energy_ev_per_atom": {"mean": -2.087, "standard_error": 0.009, "cells": 6}, "reuss_lower_bound_on_youngs_modulus_gpa": 101.678, "neighbours": {"Al": {"O": {"number": 4.63, "median_distance_angstrom": 1.81}}, "Ga": {"O": {"number": 4.673, "median_distance_angstrom": 1.903}}, "O": {"Al": {"number": 0.687, "median_distance_angstrom": 1.81}, "Ga": {"number": 0.668, "median_distance_angstrom": 1.903}, "Sn": {"number": 1.058, "median_distance_angstrom": 2.061}, "Zn": {"number": 0.896, "median_distance_angstrom": 2.014}}, "Sn": {"O": {"number": 5.833, "median_distance_angstrom": 2.061}}, "Zn": {"O": {"number": 4.466, "median_distance_angstrom": 2.014}}}, "notes_on_the_results": {"remarks": ["HSE06's highest filled and lowest empty levels at Γ, which may be a defect's, lie 2.99, 3.07, 3.09, 3.21 eV apart in the cells. It puts the six levels on each side of the gap 1.23 eV further apart, on average, than r²SCAN does.", "No Tauc gap is given, since the fitted line ends below the cells' lowest transitions.", "The cells' own indices are 1.958, 1.961, 1.967, 1.952, and those cells' mean density is 5.380 g/cm³."]}, "run_times": ["r²SCAN response to a field in our DFT code, 4 runs (97 to 102 atoms): 27 to 33 s each on one H100."]}